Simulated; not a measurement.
{"formula": "Sr2Sn2AsP", "space_group": "P4mm", "property": "phonon-limited electrical resistivity", "method": {"name": "Harmonic phonons and their coupling to the electrons by linear response in r²SCAN, without spin–orbit coupling, and then the Boltzmann equation, whose result our own script scales to the converged plasma energy", "program": "dft", "known_error": "In our tests it gave 0.35 to 1.6 times the measured resistivities of 37 compounds, and typically 0.85 times."}, "notes": ["As and P are ordered here on sites with like surroundings, over which a real sample may mix them at random. The resistivity is the ordered model's. Scattering by disorder is left out, and can far outweigh the phonons', so the disordered alloy's may be many times higher.", "The mesh of phonons stands for a supercell 12 Å wide. The electrons' smearing of 0.4 eV, with which the phonons were calculated, can hide a weak charge-density wave. For the sums over the Fermi surface, the phonons and their coupling were interpolated onto a much denser mesh.", "The resistivity that is given without an axis is the inverse of the conductivity's mean over directions, the mean free path is a mean too, and the plasma energy a root mean square.", "In our tests on 20 superconductors, λ in r²SCAN was typically 1.5 times the value inferred from experiment."], "caution": "Some of these results are doubtful; see the notes after them.", "values": {"resistivity_300K_microohm_cm": 53, "resistivity_by_axis_300K_microohm_cm": {"a": 39, "c": 200}, "resistivity_rise_300K_percent_per_K": 0.34, "resistivity_77K_microohm_cm": 12, "resistivity_of_8nm_wire_along_best_of_three_axes_300K_microohm_cm": 64, "current_weighted_mean_free_path_300K_nm": 5.2, "drude_lifetime_300K_fs": 5.6, "electronic_thermal_conductivity_by_wiedemann_franz_300K_W_per_m_K": 14, "plasma_energy_eV": 4.0, "plasma_energy_by_axis_eV": {"a": 4.8, "c": 1.8}, "root_mean_square_fermi_speed_1e6_m_per_s": 0.8, "states_of_both_spins_at_fermi_level_per_eV_per_atom": 0.29, "electron_phonon_coupling_lambda": 0.63, "transport_electron_phonon_coupling": 0.76, "phonon_energy_below_which_half_of_the_transport_coupling_lies_meV": 7.6, "phonon_energy_below_which_half_of_the_resistivity_at_77K_lies_meV": 7.3}, "structure": {"cell": {"a": 4.392, "c": 9.026}, "sites": [["Sr", "1a", 0, 0, 0], ["Sr", "1b", 0.5, 0.5, 0.3376], ["Sn", "1a", 0, 0, 0.6244], ["Sn", "1b", 0.5, 0.5, 0.7243], ["As", "1a", 0, 0, 0.3429], ["P", "1b", 0.5, 0.5, 0.9972]], "relaxed_in": "r²SCAN+rVV10", "starting_structure": "a calculated one from the Open Quantum Materials Database"}, "ground_state": {"method": "r²SCAN+rVV10", "program": "dft", "energy_above_hull_meV_per_atom": 3, "magnetic_order": "none"}, "notes_on_the_results": {"notes": ["The values aren't for the structure given, but for the one to which it relaxes again in r²SCAN without dispersion forces, where its volume is 1.7% larger.", "In μΩ cm, the resistivity is 1207 times the transport coupling, λ_tr, over the square of the plasma energy in eV, times 0.99 for how fully 300 K excites the phonons, and times 0.96 for the rest: the current favours the states that scatter least, and the bands change within kT of the Fermi level. The rise with temperature and the value at 77 K are by Ziman's formula, which at 77 K lay 10 to 80% above the full Boltzmann equation in our tests.", "The wire is a square one along a, the best of three directions at right angles, whose walls scatter every electron diffusely. Wires in other directions may differ: in our two tests on cubic metals, they gave up to 7% more in NiAl, and about twice as much in ReO₃.", "The mean free path isn't scaled to the converged plasma energy, and its convergence with the mesh for the Fermi surface wasn't checked. With an eighth of the points on the mesh for the Fermi surface, the resistivity comes out 5% lower, and changes by up to 5% along single directions, and the wire's differs by 3%. That is usually mostly the coarser mesh's own error, and no error bar. The full mesh's density of states is within 3% of the converged one. The phonons' own mesh wasn't refined. At q = (0, 0, 0.5), q = (0.5, 0, 0.5) and q = (0.5, 0.5, 0.5) in the reciprocal axes of the cell that is given, where a distortion would double the primitive cell, the phonons are merely interpolated, so an instability there could be missed."]}, "run_times": {"this_property": ["r²SCAN single point, 2 runs (6 atoms): 14 s (64 k-points) and 37 s (486 k-points) on 4 vCPUs (Intel Xeon).", "r²SCAN relaxation (6 atoms, 216 k-points, 7 steps): 26 s on 4 vCPUs (Intel Xeon).", "r²SCAN DFPT electron–phonon coupling with its ground state, Boltzmann resistivity and Eliashberg equations (6 atoms, 216 k-points, 8-point q-mesh, 4,096-point fine k- and q-mesh): 13 min on 16 vCPUs (AMD EPYC).", "Together these used 3.4 vCPU-hours."]}}